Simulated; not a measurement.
{"formula": "Cu2MgSnSe4", "space_group": "P-42m", "property": "Bader charges", "method": {"name": "r²SCAN, with Bader's analysis of the density", "program": "our DFT code", "known_error": "In our tests on over 100 crystals, our DFT code's and VASP's mean charges of an element differed by 0.01 e in the median, and by about 0.3 e at most, in perchlorates, where our DFT code's match a calculation with all the electrons."}, "notes": ["A Bader charge is not an oxidation state: in a salt it's usually smaller, and in an alloy it also counts how the atoms share the space.", "Our own script averages the atoms' charges, and gives any maximum of the density on a bond between two like atoms of a non-metal or metalloid to those atoms.", "Electrons between the atoms, as in an electride, count as an atom's unless the density has a maximum there.", "The values leave out spin–orbit coupling.", "The remaining notes are on the crystal's structure and ground state.", "r²SCAN puts Cu's and Ag's filled d levels too high, so such a compound's gap is typically 0.6 to 1.1 eV too narrow, and can close."], "structure": {"cell": {"a": 5.795, "c": 5.714}, "sites": [["Cu", "2e", 0.5, 0, 0], ["Mg", "1b", 0.5, 0.5, 0.5], ["Sn", "1c", 0, 0, 0.5], ["Se", "4n", 0.2518, 0.2518, 0.2259]], "relaxed_in": "r²SCAN", "starting_structure": "a calculated one from the Open Quantum Materials Database"}, "values": {"mean_charges_e": {"Cu": 0.43, "Mg": 1.64, "Sn": 1.22, "Se": -0.93}, "mean_basin_volumes_Å3": {"Cu": 15.6, "Mg": 6.8, "Sn": 22.2, "Se": 32.9}}, "ground_state": {"method": "r²SCAN", "program": "our DFT code", "energy_above_hull_meV_per_atom": 25, "magnetic_order": "none"}, "run_times": {"this_property": ["Our DFT code, r²SCAN single point with Bader charges (8 atoms, 432 k-points): 28 s on 4 vCPUs (AMD EPYC)."]}}